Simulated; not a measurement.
{"formula": "Zn4In2O7", "space_group": "P6_3/mmc", "property": "shifts of the vibrations at Γ with pressure", "method": {"name": "harmonic modes at Γ, from force constants by perturbation theory in r²SCAN, in cells with 2% less and more volume, with the shape and atoms relaxed", "program": "The DFT code, with our own scripts for the modes and their slopes", "known_error": "In our tests on 14 insulators without moments, half of 62 measured slopes, all under 10 cm⁻¹ per GPa, were met within 0.4, and nine in ten within 1.1."}, "notes": ["A Grüneisen parameter is −d ln ν/d ln V, and a slope is that times the frequency over the bulk modulus, both at zero pressure and 0 K.", "Under 50 cm⁻¹ neither a Grüneisen parameter nor a slope counts as a value, since a small error in the forces can change them much.", "In our tests, two codes' Grüneisen parameters differed by up to 0.15 for lines above 170 cm⁻¹, and mostly by up to 0.4 for those from 90 to 150, and none under 90 was compared. For a line near 90 cm⁻¹ that pressure softens fast, they were −5.9 and −4.4.", "Polar modes are taken at their transverse frequencies.", "The remaining notes are on the crystal's structure and ground state.", "The gap of an oxide of Zn, Cd, In or tetravalent Sn in r²SCAN is often half the real one."], "caution": "Some of these results are doubtful; see the notes after them.", "structure": {"cell": {"a": 3.388, "c": 33.008}, "sites": [["Zn", "4e", 0, 0, 0.1665], ["Zn", "4f", "1/3", "2/3", 0.0906], ["In", "2a", 0, 0, 0], ["In", "2c", "1/3", "2/3", 0.25], ["O", "2b", 0, 0, 0.25], ["O", "4e", 0, 0, 0.1071], ["O", "4f", "1/3", "2/3", 0.0314], ["O", "4f", "1/3", "2/3", 0.1836]], "relaxed_in": "r²SCAN", "starting_structure": "a calculated one from the Alexandria database"}, "values": {"highest_mode_slope_cm-1_per_GPa": 7.0, "highest_mode_gruneisen_parameter": 1.43, "least_gruneisen_parameter_of_modes_from_50_cm-1": -0.9, "modes": [{"frequency_cm-1": 26, "symmetry": "E2g", "allowed_in": "Raman", "gruneisen_parameter": null, "slope_cm-1_per_GPa": null, "kinetic_energy_and_motion": "Zn 48%, In 36%, O 16%"}, {"frequency_cm-1": 29, "symmetry": "E2u", "allowed_in": "neither Raman nor infrared", "gruneisen_parameter": null, "slope_cm-1_per_GPa": null, "kinetic_energy_and_motion": "In 46%, Zn 34%, O 20%"}, {"frequency_cm-1": 47, "symmetry": "E1u", "allowed_in": "infrared", "gruneisen_parameter": null, "slope_cm-1_per_GPa": null, "kinetic_energy_and_motion": "In 67%, O 17%, Zn 17%"}, {"frequency_cm-1": 58, "symmetry": "E1g", "allowed_in": "Raman", "gruneisen_parameter": -0.6, "slope_cm-1_per_GPa": -0.2, "kinetic_energy_and_motion": "Zn 84%, O 16%"}, {"frequency_cm-1": 59, "symmetry": "B2u", "allowed_in": "neither Raman nor infrared", "gruneisen_parameter": 1.5, "slope_cm-1_per_GPa": 0.6, "kinetic_energy_and_motion": "Zn 45%, In 40%"}, {"frequency_cm-1": 61, "symmetry": "B1g", "allowed_in": "neither Raman nor infrared", "gruneisen_parameter": 1.4, "slope_cm-1_per_GPa": 0.6, "kinetic_energy_and_motion": "In 42%, Zn 36%, O 21%"}, {"frequency_cm-1": 70, "symmetry": "E2u", "allowed_in": "neither Raman nor infrared", "gruneisen_parameter": -0.8, "slope_cm-1_per_GPa": -0.4, "kinetic_energy_and_motion": "Zn 53%, In 32%"}, {"frequency_cm-1": 73, "symmetry": "E2g", "allowed_in": "Raman", "gruneisen_parameter": -0.8, "slope_cm-1_per_GPa": -0.4, "kinetic_energy_and_motion": "Zn 66%, In 20%"}, {"frequency_cm-1": 80, "symmetry": "E1u", "allowed_in": "infrared", "gruneisen_parameter": -0.9, "slope_cm-1_per_GPa": -0.5, "kinetic_energy_and_motion": "Zn 53%, In 34%"}, {"frequency_cm-1": 90, "symmetry": "A2u", "allowed_in": "infrared", "gruneisen_parameter": 0.2, "slope_cm-1_per_GPa": 0.1, "kinetic_energy_and_motion": "In 55%, O 29%, Zn 16%"}, {"frequency_cm-1": 92, "symmetry": "E1g", "allowed_in": "Raman", "gruneisen_parameter": -0.5, "slope_cm-1_per_GPa": -0.3, "kinetic_energy_and_motion": "Zn 88%"}, {"frequency_cm-1": 93, "symmetry": "E2u", "allowed_in": "neither Raman nor infrared", "gruneisen_parameter": -0.6, "slope_cm-1_per_GPa": -0.4, "kinetic_energy_and_motion": "Zn 85%"}, {"frequency_cm-1": 105, "symmetry": "E2g", "allowed_in": "Raman", "gruneisen_parameter": -0.1, "slope_cm-1_per_GPa": -0.1, "kinetic_energy_and_motion": "Zn 58%, In 32%"}, {"frequency_cm-1": 105, "symmetry": "E1u", "allowed_in": "infrared", "gruneisen_parameter": -0.1, "slope_cm-1_per_GPa": -0.1, "kinetic_energy_and_motion": "Zn 59%, In 32%"}, {"frequency_cm-1": 132, "symmetry": "A1g", "allowed_in": "Raman", "gruneisen_parameter": 1.4, "slope_cm-1_per_GPa": 1.3, "kinetic_energy_and_motion": "Zn 84%, O 16%"}, {"frequency_cm-1": 166, "symmetry": "B1g", "allowed_in": "neither Raman nor infrared", "gruneisen_parameter": 1.5, "slope_cm-1_per_GPa": 1.6, "kinetic_energy_and_motion": "Zn 54%, In 28%, O 18%"}, {"frequency_cm-1": 169, "symmetry": "B2u", "allowed_in": "neither Raman nor infrared", "gruneisen_parameter": 1.2, "slope_cm-1_per_GPa": 1.4, "kinetic_energy_and_motion": "Zn 60%, In 28%"}, {"frequency_cm-1": 184, "symmetry": "A2u", "allowed_in": "infrared", "gruneisen_parameter": 0.84, "slope_cm-1_per_GPa": 1.0, "kinetic_energy_and_motion": "O 41%, Zn 39%, In 20%"}, {"frequency_cm-1": 209, "symmetry": "A2u", "allowed_in": "infrared", "gruneisen_parameter": -0.25, "slope_cm-1_per_GPa": -0.3, "kinetic_energy_and_motion": "In 50%, O 41%"}, {"frequency_cm-1": 224, "symmetry": "A1g", "allowed_in": "Raman", "gruneisen_parameter": 1.03, "slope_cm-1_per_GPa": 1.5, "kinetic_energy_and_motion": "Zn 94%"}, {"frequency_cm-1": 229, "symmetry": "B1g", "allowed_in": "neither Raman nor infrared", "gruneisen_parameter": 1.02, "slope_cm-1_per_GPa": 1.6, "kinetic_energy_and_motion": "Zn 84%"}, {"frequency_cm-1": 247, "symmetry": "B2u", "allowed_in": "neither Raman nor infrared", "gruneisen_parameter": 1.13, "slope_cm-1_per_GPa": 1.9, "kinetic_energy_and_motion": "Zn 72%, In 27%"}, {"frequency_cm-1": 249, "symmetry": "A2u", "allowed_in": "infrared", "gruneisen_parameter": 1.12, "slope_cm-1_per_GPa": 1.9, "kinetic_energy_and_motion": "Zn 73%, In 26%"}, {"frequency_cm-1": 264, "symmetry": "B1g", "allowed_in": "neither Raman nor infrared", "gruneisen_parameter": -0.82, "slope_cm-1_per_GPa": -1.4, "kinetic_energy_and_motion": "O 79%, In 18%"}, {"frequency_cm-1": 321, "symmetry": "E2u", "allowed_in": "neither Raman nor infrared", "gruneisen_parameter": 2.06, "slope_cm-1_per_GPa": 4.4, "kinetic_energy_and_motion": "O 80%; stretches In–O"}, {"frequency_cm-1": 321, "symmetry": "E1u", "allowed_in": "infrared", "gruneisen_parameter": 2.05, "slope_cm-1_per_GPa": 4.4, "kinetic_energy_and_motion": "O 80%; stretches In–O"}, {"frequency_cm-1": 326, "symmetry": "E1g", "allowed_in": "Raman", "gruneisen_parameter": 1.99, "slope_cm-1_per_GPa": 4.3, "kinetic_energy_and_motion": "O 90%; stretches Zn–O and In–O"}, {"frequency_cm-1": 326, "symmetry": "E2g", "allowed_in": "Raman", "gruneisen_parameter": 1.98, "slope_cm-1_per_GPa": 4.3, "kinetic_energy_and_motion": "O 90%; stretches Zn–O and In–O"}, {"frequency_cm-1": 339, "symmetry": "E2u", "allowed_in": "neither Raman nor infrared", "gruneisen_parameter": 2.3, "slope_cm-1_per_GPa": 5.2, "kinetic_energy_and_motion": "O 85%; stretches Zn–O"}, {"frequency_cm-1": 339, "symmetry": "E1u", "allowed_in": "infrared", "gruneisen_parameter": 2.29, "slope_cm-1_per_GPa": 5.2, "kinetic_energy_and_motion": "O 85%; stretches Zn–O"}, {"frequency_cm-1": 342, "symmetry": "E1g", "allowed_in": "Raman", "gruneisen_parameter": 1.99, "slope_cm-1_per_GPa": 4.5, "kinetic_energy_and_motion": "O 92%; stretches Zn–O"}, {"frequency_cm-1": 342, "symmetry": "E2g", "allowed_in": "Raman", "gruneisen_parameter": 1.98, "slope_cm-1_per_GPa": 4.5, "kinetic_energy_and_motion": "O 92%; stretches Zn–O"}, {"frequency_cm-1": 358, "symmetry": "E2u", "allowed_in": "neither Raman nor infrared", "gruneisen_parameter": 2.34, "slope_cm-1_per_GPa": 5.6, "kinetic_energy_and_motion": "O 88%; stretches Zn–O"}, {"frequency_cm-1": 358, "symmetry": "E1u", "allowed_in": "infrared", "gruneisen_parameter": 2.32, "slope_cm-1_per_GPa": 5.5, "kinetic_energy_and_motion": "O 88%; stretches Zn–O"}, {"frequency_cm-1": 358, "symmetry": "E1g", "allowed_in": "Raman", "gruneisen_parameter": 2.29, "slope_cm-1_per_GPa": 5.5, "kinetic_energy_and_motion": "O 89%; stretches Zn–O"}, {"frequency_cm-1": 359, "symmetry": "E2g", "allowed_in": "Raman", "gruneisen_parameter": 2.28, "slope_cm-1_per_GPa": 5.5, "kinetic_energy_and_motion": "O 89%; stretches Zn–O"}, {"frequency_cm-1": 423, "symmetry": "A2u", "allowed_in": "infrared", "gruneisen_parameter": 1.54, "slope_cm-1_per_GPa": 4.3, "kinetic_energy_and_motion": "O 87%; stretches Zn–O and In–O"}, {"frequency_cm-1": 509, "symmetry": "B2u", "allowed_in": "neither Raman nor infrared", "gruneisen_parameter": 1.08, "slope_cm-1_per_GPa": 3.7, "kinetic_energy_and_motion": "O 97%; stretches In–O"}, {"frequency_cm-1": 509, "symmetry": "A1g", "allowed_in": "Raman", "gruneisen_parameter": 1.08, "slope_cm-1_per_GPa": 3.7, "kinetic_energy_and_motion": "O 97%; stretches In–O"}, {"frequency_cm-1": 524, "symmetry": "B1g", "allowed_in": "neither Raman nor infrared", "gruneisen_parameter": 1.22, "slope_cm-1_per_GPa": 4.3, "kinetic_energy_and_motion": "O 90%; stretches In–O"}, {"frequency_cm-1": 536, "symmetry": "A2u", "allowed_in": "infrared", "gruneisen_parameter": 1.24, "slope_cm-1_per_GPa": 4.4, "kinetic_energy_and_motion": "O 92%; stretches Zn–O and In–O"}, {"frequency_cm-1": 556, "symmetry": "B2u", "allowed_in": "neither Raman nor infrared", "gruneisen_parameter": 1.2, "slope_cm-1_per_GPa": 4.4, "kinetic_energy_and_motion": "O 86%; stretches Zn–O"}, {"frequency_cm-1": 556, "symmetry": "B1g", "allowed_in": "neither Raman nor infrared", "gruneisen_parameter": 1.2, "slope_cm-1_per_GPa": 4.5, "kinetic_energy_and_motion": "O 87%; stretches Zn–O"}, {"frequency_cm-1": 556, "symmetry": "A1g", "allowed_in": "Raman", "gruneisen_parameter": 1.2, "slope_cm-1_per_GPa": 4.4, "kinetic_energy_and_motion": "O 87%; stretches Zn–O"}, {"frequency_cm-1": 597, "symmetry": "A2u", "allowed_in": "infrared", "gruneisen_parameter": 1.38, "slope_cm-1_per_GPa": 5.5, "kinetic_energy_and_motion": "O 90%; stretches Zn–O and In–O"}, {"frequency_cm-1": 612, "symmetry": "B2u", "allowed_in": "neither Raman nor infrared", "gruneisen_parameter": 1.41, "slope_cm-1_per_GPa": 5.7, "kinetic_energy_and_motion": "O 89%; stretches Zn–O and In–O"}, {"frequency_cm-1": 625, "symmetry": "B1g", "allowed_in": "neither Raman nor infrared", "gruneisen_parameter": 1.43, "slope_cm-1_per_GPa": 5.9, "kinetic_energy_and_motion": "O 94%; stretches Zn–O"}, {"frequency_cm-1": 625, "symmetry": "A1g", "allowed_in": "Raman", "gruneisen_parameter": 1.43, "slope_cm-1_per_GPa": 5.9, "kinetic_energy_and_motion": "O 94%; stretches Zn–O"}, {"frequency_cm-1": 736, "symmetry": "E2g", "allowed_in": "Raman", "gruneisen_parameter": 1.43, "slope_cm-1_per_GPa": 7.0, "kinetic_energy_and_motion": "O 89%; stretches In–O"}, {"frequency_cm-1": 736, "symmetry": "E1u", "allowed_in": "infrared", "gruneisen_parameter": 1.43, "slope_cm-1_per_GPa": 7.0, "kinetic_energy_and_motion": "O 89%; stretches In–O"}], "bulk_modulus_GPa": 150, "percent_change_of_axes_for_1_percent_of_volume": {"a": 0.29, "c": 0.42}}, "ground_state": {"method": "r²SCAN", "program": "dft", "energy_above_hull_meV_per_atom": 79, "magnetic_order": "none"}, "notes_on_the_results": {"notes": ["Its harmonic spectrum, by frozen waves, has a mode of 89i cm⁻¹ at K, so the crystal may distort at 0 K, and all of this is for the undistorted structure."]}, "run_times": {"this_property": ["r²SCAN relaxation in a fixed cell, 5 runs (26 atoms, 242 k-points): from 10 s (1 step) to 36 s (4 steps) on 16 vCPUs (AMD EPYC), summing to 1.7 min.", "r²SCAN DFPT Γ-point phonons with their ground state, 4 runs (26 atoms): from 46 s (81 k-points) to 19 min (450 k-points) on 16 vCPUs, summing to 34 min.", "Together these used 9.5 vCPU-hours."]}}